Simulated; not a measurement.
{"formula": "Sc3Fe4Si4", "space_group": "Immm", "property": "Bader charges", "method": {"name": "r²SCAN, with Bader's analysis of the density", "program": "our DFT code", "known_error": "In our tests on over 100 crystals, our DFT code's and VASP's mean charges of an element differed by 0.01 e in the median, and by about 0.3 e at most, in perchlorates, where our DFT code's match a calculation with all the electrons."}, "notes": ["Sites are numbered by element in the order of the structure's list, and are given only where an element's atoms differ by 0.05 e or more.", "A Bader charge is not an oxidation state: in a salt it's usually smaller, and in an alloy it also counts how the atoms share the space.", "Our own script averages the atoms' charges, and gives any maximum of the density on a bond between two like atoms of a non-metal or metalloid to those atoms.", "Electrons between the atoms, as in an electride, count as an atom's unless the density has a maximum there.", "The remaining notes are on the crystal's structure and ground state.", "r²SCAN puts the magnetic metals Cr, Fe and Co too low in energy beside many of their compounds, so one that has been made can seem unstable, most of all where that element is among its competing phases.", "r²SCAN can give a metal moments that are too large, or that the real one lacks, and can choose the wrong order."], "caution": "The crystal's structure or ground state is in some doubt; see the notes after the results.", "structure": {"cell": {"a": 3.945, "b": 6.543, "c": 12.701}, "sites": [["Sc", "2a", 0, 0, 0], ["Sc", "4j", 0.5, 0, 0.375], ["Fe", "8l", 0, 0.3169, 0.3236], ["Si", "4h", 0, 0.1899, 0.5], ["Si", "4i", 0, 0, 0.2238]], "relaxed_in": "r²SCAN", "starting_structure": "a calculated one from the Alexandria database"}, "values": {"mean_charges_e": {"Sc": 1.55, "Fe": -0.19, "Si": -0.98}, "charges_of_unlike_sites_e": {"Sc1": 1.61, "Sc2": 1.53, "Si1": -1.19, "Si2": -0.77}, "mean_basin_volumes_Å3": {"Sc": 10.7, "Fe": 13.8, "Si": 19.2}}, "ground_state": {"method": "r²SCAN", "program": "our DFT code", "energy_above_hull_meV_per_atom": 21, "magnetic_order": "antiferromagnetic"}, "notes_on_the_results": {"notes": ["The remaining notes are on the crystal's structure and ground state.", "In its magnetic order, a distortion shifts atoms by up to 0.02 Å, which is averaged out in the structure that is given."]}, "run_times": {"this_property": ["Our DFT code, r²SCAN single point with Bader charges (22 atoms, 256 k-points, spin-polarised): 65 s on 16 vCPUs (AMD EPYC)."]}}